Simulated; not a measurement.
{"formula": "NiRu2", "space_group": "C2/c", "property": "orbital make-up of the electronic states", "method": {"name": "r²SCAN, with Löwdin's projections of the states", "program": "our DFT code", "known_error": "In our tests on 61 crystals, our DFT code and VASP agreed within 0.05 eV on a centre and 1 point on a share nine times in ten, but another choice of orbitals often changes a share by 10 to 60% of itself, and typically moves a centre by 0.1 eV, or by 0.3 for an early metal's d and 0.7 for a metal's p."}, "notes": ["Our DFT code projects the states on free atoms' orbitals, made orthogonal by Löwdin's method, and our own script averages over energy, so counts and shares are approximate.", "A shell's centre is the mean energy of the middle 80% of its filled states, over all its element's atoms, and its marks are the means around their 10% and 90% points. Its count includes its share of the bonds, so a formally empty shell has one too.", "Energies are from the Fermi level, and states are counted down to −12 eV. A shell may have gaps between its marks, so its centre is a mean and needn't be a level. Weight in a distant band can pull a mark far out, and the centre too.", "Densities of states are of both spins, and are converged to about 5%, except beside narrow peaks and in dips. Those at the Fermi level are averaged over about 0.1 eV, so beside a steep edge they take in its tail.", "The rest of the states lies in shells that aren't named, such as most elements' outer s, or in no orbital, as between the atoms. Most metals' empty p shells aren't projected on, so their neighbours' counts and shares take in part of that weight."], "caution": "The crystal's structure or ground state is in some doubt; see the notes after the results.", "values": {"filled_shells": {"Ni 3d": {"electrons_per_atom": 8.7, "centre_eV": -2.15, "lower_mark_eV": -4.3, "upper_mark_eV": -0.6}, "Ru 4d": {"electrons_per_atom": 7.2, "centre_eV": -3.32, "lower_mark_eV": -5.7, "upper_mark_eV": -0.8}}, "states_at_the_fermi_level_per_eV_per_atom": 1.01, "mean_states_per_eV_per_atom_in_ranges_from_the_fermi_level": {"−1.5 to 0 eV": 1.23, "−0.3 to 0 eV": 0.94, "0 to 0.3 eV": 0.97, "0 to 1.5 eV": 1.13}, "shares_at_the_fermi_level_percent": {"Ru 4d": 57, "Ni 3d": 37, "the rest": 6}, "states_at_the_fermi_level_per_eV_per_atom_of_its_element": {"Ni 3d": 1.13, "Ru 4d": 0.86}}, "structure": {"cell": {"a": 7.854, "b": 4.537, "c": 5.034, "beta": 122.99}, "sites": [["Ni", "4e", 0, 0.083, 0.25], ["Ru", "8f", 0.1694, 0.4138, 0.7501]], "relaxed_in": "r²SCAN", "starting_structure": "a calculated one from the Alexandria database"}, "ground_state": {"method": "r²SCAN", "program": "our DFT code", "energy_above_hull_meV_per_atom": 68, "magnetic_order": "ferromagnetic", "kind_of_order_is_decided_in_this_method": false}, "notes_on_the_results": {"notes": ["Within 1.5 eV of the Fermi level the density of states, per eV and atom and averaged over about 0.1 eV, is highest (1.58) at the lower end of that range. Within 1.5 eV of the Fermi level it is lowest (0.85) at +0.45 eV.", "The remaining notes are on the crystal's structure and ground state.", "The magnetic order is undecided, since the lowest states are too close to rank with confidence. DFT often gives a metal weak moments that the real one lacks, so this one's may not be real."]}, "run_times": {"this_property": ["Our DFT code, r²SCAN single point with density of states (6 atoms, 11×11×11 k-mesh, 20×20×20 k-mesh for the density of states, spin-polarised): 3.0 min on 16 vCPUs (Intel Xeon)."]}}